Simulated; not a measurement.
{"formula": "SiTe3", "space_group": "Pnma", "property": "band gap", "method": {"name": "HSE06, without phonons or spin–orbit coupling, but for the values that name the coupling", "program": "dft"}, "notes": ["HSE06's band edges were sought on its k-mesh, at points where the ground state's bands lie at or near their edges, and where its own levels pointed to a narrower gap. So a place that symmetry doesn't fix is usually taken from those bands, and is only rough.", "The change that spin–orbit coupling makes to the gap is from HSE06 made self-consistent with it.", "In our tests on 16 gaps under 4 eV, HSE06 with the coupling was 0.2 eV narrower than measured on average, and it can be 1 eV narrower in an ionic crystal.", "Coordinates of k are in the reciprocal axes of the conventional cell."], "caution": "The crystal's structure or ground state is in some doubt; see the notes after the results.", "structure": {"cell": {"a": 6.456, "b": 11.274, "c": 7.327}, "sites": [["Si", "4c", 0.0143, 0.25, 0.0864], ["Te", "4c", 0.1206, 0.25, 0.4176], ["Te", "8d", 0.1395, 0.0719, 0.9069]], "relaxed_in": "r²SCAN+rVV10", "starting_structure": "a calculated one from the Alexandria database"}, "values": {"band_gap_eV": 0.33, "gap_type": "indirect", "valence_top_at": "near k = (0.21, 0, 0)", "conduction_bottom_at": "zone-boundary point k = (0.5, 0, 0.5)", "least_direct_gap_eV": 0.77, "least_direct_gap_at": "near k = (0.45, 0, 0.43)", "band_gap_with_spin_orbit_eV": 0.39, "least_direct_gap_with_spin_orbit_eV": 0.81}, "ground_state": {"method": "r²SCAN+rVV10", "program": "dft", "energy_above_hull_meV_per_atom": 73, "band_gap_eV": 0.0, "band_gap_with_spin_orbit_eV": 0.0, "magnetic_order": "none"}, "notes_on_the_results": {"notes": ["The remaining notes are on the crystal's structure and ground state.", "The ground state's bands, in r²SCAN+rVV10, touch or overlap only slightly, and that functional can close a real gap."], "on_the_method": {"known_error": "In our tests on 27 semiconductors to which it gave under 1 eV, HSE06 missed the measured gap by 0.2 eV on average."}}, "run_times": {"this_property": ["HSE06 single point with band energies, 3 runs (16 atoms, 32 k-points): from 44 s (bands at 3 k-points) to 51 s (bands at 9 k-points) on 32 vCPUs (AMD EPYC), summing to 2.4 min.", "HSE06 single point with band energies, 9 runs (16 atoms): from 33 s (18 k-points, bands at 6 k-points) to 83 s (18 k-points, bands at 17 k-points) on 16 vCPUs (AMD EPYC), summing to 8.2 min.", "HSE06+SOC single point with band energies, 3 runs (16 atoms, 18 k-points): from 4.2 min (bands at 3 k-points) to 16 min (bands at 18 k-points) on 16 vCPUs (AMD EPYC), summing to 35 min.", "Together these used 13 vCPU-hours."]}}